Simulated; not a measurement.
{"formula": "Ag2NpI6", "space_group": "R3", "property": "relaxed structure and formation energy", "method": {"name": "r²SCAN+rVV10", "program": "dft", "known_error": "On compounds of Pa to Cm in our tests, with or without rVV10, it missed over 50 measured formation enthalpies by 0.07 to 0.08 eV per atom and 147 volumes by 2.2% on average. Its competing phases and elements may have used any of our builds."}, "notes": ["A learned potential took the relaxation's first steps, and DFT finished it. No distortion of lower symmetry was looked for, except any that an order of spins or orbitals brings, so the crystal may be unstable against one.", "The values with spin–orbit coupling rest on a further run, with no atom moved and the spins started along c. All the others leave it out. With Pa to Cm we haven't tested the coupling's effect on the formation energy against measurement, and it can differ much between functionals and between programs.", "In our tests the cohesive energies of 22 transition metals missed by 0.4 eV per atom on average, and a compound carries its elements' errors in proportion.", "In our tests the cohesive energies of Th to Cm missed by up to 1 eV per atom.", "A label such as Ag1 counts that element's sites, in the structure's order.", "The formation energy is relative to fcc Ag, α-Np and solid I₂.", "Our list of phases has no other structure of this formula, so none was compared.", "A partly filled 5f shell has several states in r²SCAN, and a calculation can end in one that is up to 0.1 eV per atom above the lowest, with another gap and another ranking of the magnetic orders.", "The moments on neptunium are the spins alone, without the orbital moment, which opposes the spin and is usually as large or larger. The real moments on neptunium, and their order, may be quite different, or they may vanish.", "Neptunium has no stable isotope, so this crystal is radioactive.", "Its gap is called direct or indirect in the zone of the magnetic cell, which is twice as large as the crystal's primitive cell and folds its bands. r²SCAN puts the filled 5f levels of neptunium too high and the empty ones too low, so the real gap may be much wider than r²SCAN's, as it was by 1.5 to 2 eV in our tests of three dioxides.", "r²SCAN+rVV10 can choose the wrong magnetic order, or give one to a crystal that really has none."], "caution": "Some of these results are doubtful; see the notes after them.", "structure": {"cell": {"a": 7.332, "c": 20.896}, "sites": [["Ag", "3a", 0, 0, 0], ["Ag", "3a", 0, 0, 0.1617], ["Np", "3a", 0, 0, 0.3314], ["I", "9b", -0.0062, 0.6527, 0.0821], ["I", "9b", -0.0009, 0.3367, 0.9139]], "relaxed_in": "r²SCAN+rVV10", "before_relaxation": {"source": "a calculated one from the Open Quantum Materials Database", "space_group": "R3", "cell": {"a": 7.749, "c": 22.442}, "sites": [["Ag", "3a", 0, 0, 0], ["Ag", "3a", 0, 0, 0.1352], ["Np", "3a", 0, 0, 0.3994], ["I", "9b", 0.0119, 0.649, 0.1468], ["I", "9b", 0.0141, 0.3629, 0.985]]}}, "values": {"formation_energy_eV_per_atom": -0.744, "energy_above_hull_meV_per_atom": 9, "cohesive_energy_eV_per_atom": 2.96, "band_gap_eV": 0.81, "gap_is_direct": false, "least_direct_gap_eV": 0.88, "density_g_per_cm3": 6.22, "volume_Å3_per_atom": 36.04, "magnetic_order": "antiferromagnetic", "kind_of_order_is_decided_in_this_method": false, "net_moment_μB_per_formula_unit": 0.0, "formation_energy_with_spin_orbit_eV_per_atom": -0.73, "band_gap_with_spin_orbit_eV": 0.81, "dimensions_of_bonding": 3, "is_polar": true, "nearest_neighbours_Å": {"Np–I": 3.0, "Ag–I": 3.02}, "neighbours": {"Ag1": "6 I (3 at 3.05 and 3 at 3.06 Å) and 1 Ag at 3.38 Å [AgI₆ octahedron]", "Ag2": "6 I at 3.02 Å and 1 Ag at 3.38 Å [AgI₆ octahedron]", "Np": "6 I (3 at 3.00 and 3 at 3.01 Å) [NpI₆ octahedron]", "I1": "1 Np at 3.01 Å and 2 Ag at 3.02 and 3.05 Å", "I2": "1 Np at 3.00 Å and 2 Ag at 3.02 and 3.06 Å"}, "shortest_distances_of_other_pairs_Å": {"Ag–Np": 3.55}, "lowest_mixture_of_other_formulas": [{"formula": "AgI", "space_group": "P6_3mc", "share_of_atoms": 0.444, "formation_energy_eV_per_atom": -0.269, "structure_is_from": "the Materials Project"}, {"formula": "NpI3", "space_group": "Cmcm", "share_of_atoms": 0.444, "formation_energy_eV_per_atom": -1.425, "structure_is_from": "the Materials Project"}, {"formula": "I2", "share_of_atoms": 0.111}], "energy_above_that_mixture_meV_per_atom": 9}, "notes_on_the_results": {"notes": ["The hull is built from a list of measured and predicted phases of these elements, in the same method. Most of those were relaxed by a learned potential and then loosely by DFT, which in a few left the potential's cell as it was. Where a further search of such a phase's structure and magnetic order ended lower and lowers the hull, that result counts.", "The lowest orders that were compared lie within 1 meV per magnetic atom of each other, so in this method the crystal would order only below about 10 K, if at all, unless other pairs of spins couple more strongly.", "The crystal's relaxation moved far from the starting structure.", "Through its 6 I, Ag1 shares a face with 1 Ag, edges with 3 Np, and corners with 3 Ag (Ag–I–Ag 132°). Through its 6 I, Ag2 shares faces with 1 Ag and 1 Np, and corners with 3 Ag (Ag–I–Ag 132°) and 3 Np. Through its 6 I, Np shares a face with 1 Ag, edges with 3 Ag, and corners with 3 Ag.", "The crystal's strongest bonds, judged by their lengths, formed layers before its relaxation, and now form a three-dimensional network. A bond that joins them, Ag–I, has shortened from 4.77 to 3.02 Å.", "The magnetic order is undecided, since the lowest states are too close to rank with confidence.", "The gap depends on the order: in r²SCAN+rVV10 and on the same k-points, another state, with a net moment of 3.0 μB per formula unit, has a gap that is 0.07 eV narrower.", "Spin–orbit coupling changes the gap by at most a third, and on average narrows the direct gaps by under a third of the least one, so the bands are taken not to be inverted by it. Its band edges weren't searched for again with spin–orbit coupling, so its gap with that may be too wide."]}, "run_times": {"relaxation_and_ground_state": ["The learned potential PET-OMat, first guess at the structure, which DFT may not use (9 atoms): 7 s on 4 vCPUs (AMD EPYC).", "r²SCAN+rVV10 single point, 2 runs (9 atoms, spin-polarised): 2.5 min (4×4×4 k-mesh, light settings) and 4.0 min (25 k-points) on 4 vCPUs (Intel Xeon).", "r²SCAN+rVV10 single point, 14 runs (spin-polarised): from 43 s (9 atoms, 98 k-points, light settings) to 24 min (36 atoms, 16 k-points, light settings) on 16 vCPUs, summing to 75 min.", "r²SCAN+rVV10 relaxation, 5 runs (spin-polarised): from 2.0 min (9 atoms, 4×4×4 k-mesh, 2 steps) to 15 min (18 atoms, 64 k-points, 2 steps) on 16 vCPUs (Intel Xeon), summing to 39 min.", "r²SCAN+rVV10 single point with band energies, 4 runs (18 atoms, spin-polarised): from 2.6 min (18 k-points, bands at 13 k-points) to 32 min (64 k-points, bands at 102 k-points) on 16 vCPUs, summing to 88 min.", "r²SCAN+rVV10+SOC single point with band energies (18 atoms, 18 k-points, bands at 13 k-points): 16 min on 16 vCPUs (Intel Xeon).", "Together these used 59 vCPU-hours."]}}